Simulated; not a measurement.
{"formula": "Cr5Te4Se4", "space_group": "C2/m", "property": "magnetic ground state among collinear orders", "method": {"name": "r²SCAN", "program": "dft", "known_error": "On metals of V to Ni other than oxides and halides in our tests, it told rightly whether a magnet has a net moment or is an antiferromagnet in 82 of 96, made strong magnets' net moments 14% too large on average, and gave moments to 13 of 22 that have no magnetic order. Its competing phases and elements may have used any of our builds. Put on one zero, their energies agreed within 0.13 meV per atom in nine of ten, but about one magnetic run in fifty ended in another state."}, "notes": ["The moments are spins alone, and a site's is that within a sphere whose radius is about 0.4 of its atom's shortest bond.", "A label such as Cr1 counts that element's sites, in the structure's order.", "The values with spin–orbit coupling rest on a further run, with no atom moved and the spins started along c. All the others leave it out.", "The polarisation is averaged over about 0.1 eV.", "Moments that are too large can reverse the polarisation's sign, as they do in iron.", "In our tests r²SCAN made most magnetic metals' net moments too large, a few by over half. A weak moment can be several times too large, and even a large one may not be real.", "Without a U, r²SCAN can turn an insulating sulfide or selenide with moments into a metal, as r²SCAN did GaV₄S₈ in our tests, though most such metals had no gap in HSE06 either.", "r²SCAN's large moments on Cr made several metals' volumes over 5% too large in our tests."], "caution": "Some of these results are doubtful; see the notes after them.", "structure": {"cell": {"a": 12.13, "b": 7.408, "c": 8.819, "beta": 131.28}, "sites": [["Cr", "2a", 0, 0, 0], ["Cr", "4h", 0, 0.2268, 0.5], ["Cr", "4i", 0.2611, 0, 0.996], ["Te", "4i", 0.2235, 0, 0.6635], ["Te", "4i", 0.2966, 0, 0.3396], ["Se", "8j", 0.0581, 0.2355, 0.8402]], "relaxed_in": "r²SCAN", "starting_structure": "a calculated one from the Open Quantum Materials Database"}, "values": {"magnetic_order": "ferromagnetic", "kind_of_order_is_decided_in_this_method": true, "net_moment_μB_per_formula_unit": 14.28, "magnetisation_T": 0.56, "site_moments_μB": {"Cr1": 3.2, "Cr2": 2.98, "Cr3": 2.99, "Te1": -0.23, "Te2": -0.22, "Se": -0.17}, "spin_polarisation_at_fermi_level_percent": 57, "with_spin_orbit": {"sizes_of_spin_moments_μB": {"Cr": {"from": 2.99, "to": 3.21}, "Te": 0.22, "Se": 0.17}, "net_spin_moment_μB_per_formula_unit": 14.41}, "without_it_on_the_same_k_points": {"sizes_of_spin_moments_μB": {"Cr": {"from": 2.98, "to": 3.2}, "Te": 0.22, "Se": 0.17}, "net_spin_moment_μB_per_formula_unit": 14.29}, "list_of_orders": [{"order": "parallel spins", "energy_meV_per_magnetic_atom": 0}, {"order": "spins opposed in half of the Cr1–Cr3 pairs at 3.19 Å, none of the Cr2–Cr2 pairs at 3.36 Å, none of the Cr3–Cr3 pairs at 3.72 Å and half of the Cr1–Cr2 pairs at 4.72 Å", "energy_meV_per_magnetic_atom": 23}, {"order": "spins opposed in all of the Cr1–Cr3 pairs at 3.19 Å, none of the Cr2–Cr2 pairs at 3.36 Å, none of the Cr3–Cr3 pairs at 3.72 Å and all of the Cr1–Cr2 pairs at 4.72 Å", "energy_meV_per_magnetic_atom": 31}]}, "ground_state": {"method": "r²SCAN", "program": "dft", "energy_above_hull_meV_per_atom": 31}, "notes_on_the_results": {"notes": ["By their coarse meshes of k-points, the list's energies can be several meV off.", "Another structure of this formula, one from OQMD in space group C2/m too but with its atoms arranged differently, lies 6 meV per atom below the crystal.", "This is the lowest state found from 22 collinear starts. The list's distances and energies, per Cr, are from rougher runs with fewer k-points, on the structure relaxed from parallel spins. With the two compared states relaxed and with the full k-points, the best other state lies 19.2 meV per Cr higher. The list leaves out further states, from +33 up."]}}